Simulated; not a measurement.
{"step": "Ir(cyclo[CCH2CH2CHCHCH2CH2CH])(Cp)* → Ir(Cp)* + cyclo[CCH2CH2CHCHCH2CH2CH]*", "abbreviations": {"Cp": "cyclopentadienyl, C5H5"}, "face": "Ir(100)", "about": "Part of a network of reactions for the thermal atomic layer deposition of Ir on itself. The slab was cut from the crystal at rev-vdW-DF2's lattice (a = 3.859 Å), and is 7.7 Å thick, with its lowest 60% of atoms held. In rev-vdW-DF2 its surface energy is 22% above that of the lowest face that was tried, (111). In rev-vdW-DF2's tests of this slab with Cl, CO and an adatom, a finer k-mesh than the energies' moved an energy of adsorption by up to 0.009 eV (0.5%), a wider cell (where the site was the same) by 0.02 eV (0.9%), and more held layers by 0.06 eV (3.3%), where the percentages are of those energies' mean size. This face is as it was cut. A real clean Ir(100) takes on a denser, nearly hexagonal top layer, which many adsorbates undo, and which wasn't calculated.", "method": "Plane-wave PAW DFT in our DFT code. rev-vdW-DF2 made the structures and vibrations, from starts that learned potentials proposed, and r²SCAN+rVV10, optB88-vdW and RPBE are single points on those structures. optB88-vdW is close kin to rev-vdW-DF2, so their agreement shows little, and RPBE has no dispersion, so it binds large fragments too weakly. A star marks what is adsorbed. Each fragment is alone in its cell on a clean face, where a film that grows is crowded and rough. Energies are electronic, with no zero-point energy unless they say so. The slab is Ir125, with its lowest 75 atoms held, in a cell of 1.86 nm² by 27.5 Å, with a dipole correction. Its k-mesh is 2×2 shifted for structures and 3×3 shifted for energies, which are extrapolated from a Gaussian smearing of 0.2 eV. Each energy had a search for lower electronic states. rev-vdW-DF2's also tested for a magnet, and the other methods have spin only where it found one. Wavenumbers are with the slab held still, so by the reduced mass the stretch of a bond to one of its atoms is too low, by up to about half where that atom is much the lighter. Reactants and products are each at their lowest found, and apart, from runs that aren't among those timed here. Atoms count as bonded within 1.22 times the sum of their covalent radii plus 0.1 Å, and hollows of different stacking aren't told apart.", "search": "The learned potential PET-MAD began 32 scans, and refined the lowest, which it also tried at 24 other places. Another learned potential climbed from 32 copies of the lowest tops. DFT tried 5 of the lowest paths, and a lower one may exist. Moves between sites and conformers are taken to be faster than the step. One calculator jumped between all these structures, which is the likely cause of any warning on its trajectory's energy.", "known_errors": ["Against 15 barriers of small molecules on Ru, Rh, Ir and NiAl, derived from measurements (three are those of functionals that match molecular beams, one of them RPBE), the mean absolute error was 0.41 eV (46% of the mean size) in rev-vdW-DF2, 0.50 (55%) in r²SCAN+rVV10, 0.35 (39%) in optB88-vdW and 0.16 (18%) in RPBE. On average rev-vdW-DF2 put the 7 from the gas 0.56 eV (77%) too low, the 5 splittings on the surface 0.29 eV (31%) too low and the 3 recombinations 0.28 eV (22%) too high. In rev-vdW-DF2, 29 differences between them of over 0.2 eV (0.87 on average) were 58% off, and 86% had the right sign. So rev-vdW-DF2 missed our pass mark (0.2 eV and 25%, with differences under 50% off and 85% right in sign). RPBE met it. Trends between faces are barely tested. No measured case had a halogen, a precursor or a large ligand, or was on Mo or a silicide.", "In all 26 whole reactions that were checked against tabulated enthalpies (of metal halides, carbonyls and RuO₄), all four methods put the way from the gaseous precursor to the film too far uphill, by a mean 1.6 to 1.9 eV a molecule (47% to 57% of the mean size). Their spread doesn't show this error, and how it's shared among the steps is unknown.", "A random 162 steps were searched again on PET-MAD alone, about three times as hard and from another seed. In rev-vdW-DF2 its top was over 0.1 eV lower (about 14% of a typical barrier) in 24, and that much higher in 11. Only 10 of the lower ones were converged saddles that lead to the products, and those were at most 0.5 eV lower.", "As a test of the program alone, VASP made r²SCAN+rVV10 single points on the same structures for 1099 steps of smaller fragments without spin. Its barriers differed from our DFT code's by a mean 0.004 eV (0.6% of their mean size), and by at most 0.03."], "outcome": "The top is a saddle that was converged on DFT's forces, with a negative curvature along its mode. DFT relaxations from its two sides gave the structures before and after it. Those could stop at 0.05 eV/Å, so either may be a shelf and no true minimum. The saddle's mode hardly changes the reacting Ir–C distance, so it's mainly another motion, such as a turn, a slide or an approach to the slab.", "top_above_the_reactants_eV": {"rev-vdW-DF2": 1.07, "r²SCAN+rVV10": 1.11, "optB88-vdW": 0.93, "RPBE": 0.92, "range": "0.19 eV, 19% of their mean size (0.18 eV without RPBE)"}, "reaction_energy_eV": {"rev-vdW-DF2": -0.22, "r²SCAN+rVV10": -0.36, "optB88-vdW": -0.24, "RPBE": -0.67, "range": "0.45 eV, 121% of their mean size (0.14 eV without RPBE)", "signs": "agree"}, "rates": {"about": "By transition-state theory, at kT/h over the highest in free energy of the top and the two sides, with no tunnelling, diffusion or count of equivalent paths. Where two fragments meet, a constant is per site, and is to be multiplied by both coverages. The adsorbate's atoms vibrate harmonically on a rigid slab, with imaginary modes and those under 50 cm⁻¹ raised to that, which understates the entropy of what is loosely bound.", "°C": [200, 300, 400], "forward": {"rev-vdW-DF2_zero_point_change_to_the_top_eV": -0.11, "rev-vdW-DF2_prefactor_over_the_top_at_300_°C_per_s": "3.5e+13", "log10_rate_constant_per_s": {"rev-vdW-DF2": [3.2, 5.1, 6.5], "r²SCAN+rVV10": [2.8, 4.8, 6.2], "optB88-vdW": [4.7, 6.3, 7.5], "RPBE": [4.8, 6.4, 7.6], "range": [2.0, 1.6, 1.4], "range_without_RPBE": [1.9, 1.5, 1.3]}}, "backward": {"rev-vdW-DF2_zero_point_change_to_the_top_eV": -0.05, "rev-vdW-DF2_prefactor_over_the_top_at_300_°C_per_s": "7.7e+11", "log10_rate_constant_per_s": {"rev-vdW-DF2": [-1.3, 1.0, 2.7], "r²SCAN+rVV10": [-3.1, -0.5, 1.4], "optB88-vdW": [-0.1, 2.0, 3.5], "RPBE": [-4.5, -1.6, 0.4], "range": [4.4, 3.6, 3.1], "range_without_RPBE": [3.0, 2.5, 2.1]}}}, "in_rev-vdW-DF2": {"apart": {"Ir(cyclo[CCH2CH2CHCHCH2CH2CH])(Cp)*": "Ir to 4 Ir; C to 1 Ir (×5)", "Ir(Cp)*": "Ir to 4 Ir", "cyclo[CCH2CH2CHCHCH2CH2CH]*": "C to 2 Ir (×2); C to 1 Ir (×2); H to 1 Ir"}, "along_the_path": {"before": {"eV_against_the_top_on_the_structures_mesh": -0.52, "parting_Ir1–C23_Å": 2.15, "bonded": "Ir to 4 Ir; C to 1 Ir (×6); H to 1 Ir"}, "top": {"eV_against_the_top_on_the_structures_mesh": 0.0, "parting_Ir1–C23_Å": 3.12, "bonded": "Ir to 4 Ir; C to 1 Ir (×6)"}, "after": {"eV_against_the_top_on_the_structures_mesh": -1.28, "parting_Ir1–C23_Å": 3.79, "bonded": "Ir to 4 Ir; C to 1 Ir (×4); C to 2 Ir (×2); H to 2 Ir"}}, "at_the_top": {"bonds_to_the_slab_Å": {"Ir1–Ir(s)": [2.48, 2.5, 2.64, 2.65], "C4–Ir(s)": [2.22], "C6–Ir(s)": [2.13], "C8–Ir(s)": [2.13], "C10–Ir(s)": [2.22], "C12–Ir(s)": [1.96], "C13–Ir(s)": [2.17]}, "own_bonds_Å": {"Ir1–C2": 2.04, "C2–C4": 1.51, "C4–C6": 1.5, "C6–C8": 1.5, "C2–C10": 1.51, "C8–C10": 1.5, "C12–C13": 1.49, "C13–C15": 1.54, "C15–C18": 1.55, "C18–C21": 1.51, "C21–C23": 1.35, "C23–C25": 1.49, "C12–C28": 1.51, "C25–C28": 1.54}, "bader_charge_e": -0.29, "bader_charges_e": {"Ir1": 0.07, "C2": -0.12, "C4": -0.09, "C6": -0.1, "C8": -0.1, "C10": -0.09, "C12": -0.2, "C13": -0.1, "C15": 0.04, "C18": 0.05, "C21": -0.03, "C23": -0.05, "C25": 0.03, "C28": 0.04}, "work_function_eV": {"clean": 5.81, "with_it": 4.6}, "d_band_centre_of_the_bonded_atoms_when_clean_eV": -2.03, "largest_move_of_a_slab_atom_Å": 0.2, "wavenumbers_cm-1": "49i 61 85 102 110 120 141 152 160 184 218 224 229 241 296 312 363 392 392 420 453 481 496 545 603 607 667 684 727 736 751 798 812 829 853 856 859 868 884 897 900 926 942 943 946 968 978 978 992 1009 1034 1060 1093 1144 1155 1171 1174 1179 1196 1203 1235 1237 1252 1267 1275 1276 1305 1326 1355 1375 1393 1403 1450 1626 2640 2822 2863 2871 2884 2919 2929 2951 2962 2975 2976 2989 2991 3024 3040 3041", "structure_Å": "Ir1 0.00 0.00 1.70; C2 0.00 1.77 2.71; H3 0.01 1.50 3.79; C4 -1.19 2.54 2.21; H5 -2.16 2.38 2.71; C6 -0.76 3.97 2.02; H7 -1.27 4.73 2.63; C8 0.74 3.97 2.02; H9 1.24 4.75 2.63; C10 1.19 2.56 2.21; H11 2.16 2.41 2.70; C12 1.77 -4.59 1.76; C13 3.21 -4.28 2.02; H14 3.73 -5.16 2.44; C15 3.52 -3.04 2.89; H16 3.39 -2.13 2.28; H17 4.59 -3.10 3.14; C18 2.70 -2.84 4.19; H19 3.34 -2.29 4.89; H20 2.50 -3.81 4.67; C21 1.43 -2.05 4.01; H22 1.52 -0.98 4.27; C23 0.22 -2.47 3.60; H24 -0.59 -1.72 3.61; C25 -0.23 -3.83 3.19; H26 -0.87 -3.70 2.27; H27 -0.94 -4.22 3.94; C28 0.80 -4.93 2.87; H29 0.20 -5.80 2.56; H30 1.35 -5.23 3.77; Ir(s) 1.40 1.68 0.18; Ir(s) 1.42 -1.17 0.02; Ir(s) -1.41 1.65 0.19; Ir(s) -1.46 -1.17 0.04; Ir(s) -1.36 4.35 0.02; Ir(s) 1.34 4.35 0.02; Ir(s) 1.35 -3.82 0.01; Ir(s) 4.07 -3.89 0.06"}}, "notes": ["Whatever has over nine atoms other than H is in a wider cell than the rest. Each energy is taken against its own cell's clean slab.", "Past the top further bonds part, to give Ir(Cp)* + cyclo[CCCH2CH2CHCHCH2CH2]* + H*, so the path doesn't end at the equation's products, and any backward rate follows only from detailed balance."], "doubts": ["Some of these results are doubtful; see the notes after them."], "notes_on_the_results": {"doubts": ["Ir(cyclo[CCH2CH2CHCHCH2CH2CH])(Cp)* has a ring that lies on the slab, and holds its Ir by only one carbon, so it's well on the way to splitting."]}, "run_times": ["a search for a fragment's poses with the learned potential PET-MAD (155 atoms): 1,555 s on 16 vCPUs (Intel Xeon).", "a search for a step's saddles with the learned potential PET-MAD (155 atoms): 3,263 s on 16 vCPUs (AMD EPYC).", "rev-vdW-DF2 search for a saddle and its ends in our DFT code, with the learned potential PET-MAD choosing the steps, 2 runs (155 atoms): 2,428 to 10,929 s each on 16 vCPUs (AMD EPYC).", "rev-vdW-DF2 relaxation of a slab in our DFT code (125 atoms): 186 s on 16 vCPUs (Intel Xeon).", "a run of our DFT code that needed more memory, 2 runs (125 to 155 atoms): 205 to 365 s each on 16 vCPUs (AMD EPYC, Intel Xeon).", "rev-vdW-DF2 single point on a slab in our DFT code, with a search for lower electronic states, 2 runs (125 to 155 atoms): 477 to 1,316 s each on 32 vCPUs (AMD EPYC, Intel Xeon).", "r²SCAN+rVV10 single point on a slab in our DFT code, with a search for lower electronic states, 2 runs (125 to 155 atoms): 492 to 524 s each on 16 vCPUs (AMD EPYC).", "optB88-vdW single point on a slab in our DFT code, with a search for lower electronic states, 2 runs (125 to 155 atoms): 178 to 248 s each on 16 vCPUs (AMD EPYC).", "RPBE single point on a slab in our DFT code, with a search for lower electronic states, 2 runs (125 to 155 atoms): 155 to 165 s each on 16 vCPUs (AMD EPYC).", "rev-vdW-DF2 single point on a slab in our DFT code, with a search for lower electronic states (125 atoms): 92 s on 16 vCPUs (AMD EPYC).", "searches for saddles and their ends with a learned potential, and not DFT (155 atoms): 17 s on one shared H100.", "rev-vdW-DF2 force constants of an adsorbate by finite differences in our DFT code, 5 runs (155 atoms): 1,621 to 3,446 s each on 16 vCPUs (AMD EPYC, Intel Xeon)."]}